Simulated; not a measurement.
{"formula": "SrLa3Ir8", "space_group": "R3m", "property": "optical response and colour of a metal", "method": {"name": "r²SCAN", "program": "dft", "known_error": "In our tests on 21 metals, its reflectance near 633 nm missed the measured one by 4 percentage points in the median, but by 19 to 28 in copper, TiN and AuAl₂, and in an earlier test by 38 in VN."}, "notes": ["The spectrum is that of independent particles, without local fields or spin–orbit coupling. The free electrons' damping isn't calculated, but taken as 0.1 eV. The transitions between bands are smeared by 0.1 eV, and their lifetimes, which would smooth peaks and dips, are left out.", "A reflectance is a flat surface's at normal incidence, and the colour is that of its mirror reflection in daylight. They and ε are means over polarisations. The film is free-standing and has that mean ε, and the sunlight is AM1.5G. The sphere is far smaller than the wavelength, and a value for a range is a mean over photon energy. The dip is the lowest clear local minimum from 390 to 750 nm, and its place is only rough.", "r²SCAN misplaces the f levels of La, so the transitions from or to them are unreliable.", "The lowest plasmon is taken as the first energy at which ε₁ rises through zero with an ε₂ under 2, or under 5 if that zero is sharp. The strongest peak of energy loss can lie far higher. Over 8 eV ε₁ often grazes zero, so the plasmon can be many eV wide, and another zero could have counted. Its energy hasn't been tested against measurement."], "structure": {"cell": {"a": 5.445, "c": 26.697}, "sites": [["Sr", "3a", 0, 0, 0], ["La", "3a", 0, 0, 0.1239], ["La", "3a", 0, 0, 0.5009], ["La", "3a", 0, 0, 0.627], ["Ir", "3a", 0, 0, 0.313], ["Ir", "3a", 0, 0, 0.8129], ["Ir", "9b", 0.166, 0.834, 0.3967], ["Ir", "9b", 0.1672, 0.8328, 0.8958]], "relaxed_in": "r²SCAN", "starting_structure": "a calculated one from the Alexandria database"}, "values": {"unscreened_plasma_energy_of_free_electrons_eV": 2.73, "least_unscreened_plasma_energy_over_polarisations_eV": 2.63, "polarisation_of_plasmon_and_onset": "none, as they are those of the mean ε", "lowest_plasmon_eV": 12.68, "interband_onset_eV": null, "reflectance_percent": {"450 nm": 55, "550 nm": 68, "633 nm": 69, "650 nm": 69}, "permittivity_at_633_nm": {"ε1": -13, "ε2": 35}, "dip_in_reflectance": {"wavelength_nm": 670, "reflectance_percent": 68}, "interband_ε2": {"0.5 eV": 65, "0.75 eV": 62, "1 eV": 54, "1.25 eV": 65, "1.5 eV": 57, "2 eV": 34, "3 eV": 14, "5 eV": 9.4}, "plasmonic_quality_−ε1/ε2_at_633_nm": 0.38, "colour_CIELAB": {"L*": 86, "a*": 0, "b*": 11, "C*": 11}, "sunlight_absorbed_by_an_opaque_piece_percent": 34, "daylight_through_a_10_nm_film_percent": 19, "width_of_hyperbolic_range_eV": 0.0, "absorption_of_a_small_sphere_in_water_um2_per_um3": {"400 to 700 nm": 14, "700 to 1350 nm": 2.5}, "mean_interband_ε2_from_800_to_2500_nm": 62}, "ground_state": {"method": "r²SCAN", "program": "dft", "energy_above_hull_meV_per_atom": 7, "magnetic_order": "none"}, "notes_on_the_results": {"notes": ["The free electrons' plasma energy is 2.73 eV (2.8 across c and 2.6 along c). The mean ε₁ first rises through zero at 0.39 eV, but with an ε₂ of 88 that is too damped to count as a plasmon. The lowest zero that is sharp, or has little loss, is the plasmon at 12.68 eV.", "Up to 8 eV, the mean ε₂ of the transitions between bands has a local peak of 77 at 1.4 eV. It is already over 1 at 0.3 eV, the lowest energy that is looked at, so no onset is given. A clear window, in which it stays under 1 just above the plasmon, is looked for only where the plasmon lies under 5 eV.", "The absorption of a small sphere of it in water has no strong, clear peak between 0.5 and 5 eV, but rises to 56 μm² per μm³ by 5 eV. The sphere's plasmon needs ε₁ near −3.5 and a small ε₂."]}, "run_times": {"this_property": ["r²SCAN single point with independent-particle optics (12 atoms, 256 k-points, 239 bands, k·p interpolation between the k-points): 3.8 min on 4 vCPUs (AMD EPYC)."]}}